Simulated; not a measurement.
{"formula": "SrCaCo", "space_group": "C2/m", "property": "electric field gradients and quadrupole couplings", "method": {"name": "r²SCAN+rVV10", "program": "dft", "known_error": "In our tests on 74 crystals, none a known magnet or with a U, 83 quadrupole couplings lay typically 10% from the measured ones, but small ones can be far off, and in four salts with nearly degenerate d orbitals Fe's Mössbauer splittings were mostly 1.6 to 3 times too large."}, "notes": ["The gradients are for atoms at rest. Vzz is the tensor's principal value of largest size. A coupling is the size of eQVzz/h, for the isotope's tabulated quadrupole moment Q (Stone, IAEA, INDC(NDS)-0833, 2021).", "The gradients are those of the magnetic state, whose order, uneven filling of the orbitals or slight distortion can give a site a gradient or an asymmetry that the structure's symmetry forbids. Where it makes a site's atoms differ, the largest is given. An NQR line leaves out the hyperfine field of that order, which would split it.", "The remaining notes are on the crystal's structure and ground state.", "r²SCAN puts the magnetic metals Cr, Fe and Co too low in energy beside many of their compounds, so one that has been made can seem unstable, most of all where that element is among its competing phases.", "r²SCAN+rVV10 can give a metal moments that are too large, or that the real one lacks, and can choose the wrong order."], "caution": "Some of these results are doubtful; see the notes after them.", "values": {"sites": {"Sr": {"Vzz_1e21_V_per_m2": -4.52, "asymmetry": 0.52, "isotope": "87Sr", "quadrupole_coupling_size_MHz": 33.3, "highest_NQR_line_MHz": 5.43}, "Ca": {"Vzz_1e21_V_per_m2": -1.98, "asymmetry": 0.98, "isotope": "43Ca", "quadrupole_coupling_size_MHz": 1.95, "highest_NQR_line_MHz": 0.375}, "Co": {"Vzz_1e21_V_per_m2": -2.82, "asymmetry": 0.66, "Vzz_axis": "along b", "isotope": "59Co", "quadrupole_coupling_size_MHz": 28.7, "highest_NQR_line_MHz": 5.86}}}, "structure": {"cell": {"a": 15.715, "b": 4.051, "c": 6.497, "beta": 100.02}, "sites": [["Sr", "4i", 0.0852, 0, 0.2863], ["Ca", "4i", 0.3302, 0, 0.1884], ["Co", "4i", 0.2578, 0, 0.5765]], "relaxed_in": "r²SCAN+rVV10", "starting_structure": "a calculated one from the Alexandria database"}, "ground_state": {"method": "r²SCAN+rVV10", "program": "dft", "energy_above_hull_meV_per_atom": 164, "magnetic_order": "antiferromagnetic"}, "notes_on_the_results": {"notes": ["By Löwdin's projections, Co's d orbitals hold 7.82 electrons, and dxy + dx²−y² − (dxz + dyz)/2 − dz² is 0.00, with z along the axis of Vzz. These counts move charge from anions to cations, so they compare only between sites with like neighbours, and to about 0.03 electron. A positive imbalance makes Vzz more positive, but uneven p orbitals, which aren't counted, often outweigh it.", "At Sr and Ca, a coarser mesh of k-points may change the gradient by up to a quarter, or by 0.04 × 10²¹ V/m² where it is small.", "Where the asymmetry is near 1, Vzz's sign and axis say little."]}, "run_times": {"this_property": ["r²SCAN+rVV10 single point with electric field gradients, 2 runs (12 atoms, spin-polarised): 98 s (225 k-points) and 3.3 min (540 k-points) on 16 vCPUs (Intel Xeon).", "r²SCAN+rVV10 single point (12 atoms, 288 k-points, spin-polarised): 3.0 min on 16 vCPUs (Intel Xeon).", "Together these used 2.1 vCPU-hours."]}}